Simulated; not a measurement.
{"formula": "Ti3NbN", "space_group": "C2/m", "property": "optical response and colour of a metal", "method": {"name": "r²SCAN", "program": "dft", "known_error": "In our tests on 21 metals, its reflectance near 633 nm missed the measured one by 4 percentage points in the median, but by 19 to 28 in copper, TiN and AuAl₂, and in an earlier test by 38 in VN."}, "notes": ["The spectrum is that of independent particles, without local fields or spin–orbit coupling. The free electrons' damping isn't calculated, but taken as 0.1 eV. The transitions between bands are smeared by 0.1 eV, and their lifetimes, which would smooth peaks and dips, are left out.", "A reflectance is a flat surface's at normal incidence, and the colour is that of its mirror reflection in daylight. They and ε are means over polarisations. The film is free-standing and has that mean ε, and the sunlight is AM1.5G. The sphere is far smaller than the wavelength, and a value for a range is a mean over photon energy.", "The lowest plasmon is taken as the first energy at which ε₁ rises through zero with an ε₂ under 2, or under 5 if that zero is sharp. The strongest peak of energy loss can lie far higher. Over 8 eV ε₁ often grazes zero, so the plasmon can be many eV wide, and another zero could have counted. Its energy hasn't been tested against measurement."], "structure": {"cell": {"a": 9.836, "b": 4.307, "c": 7.313, "beta": 111.03}, "sites": [["Ti", "4i", 0.0963, 0, 0.1975], ["Ti", "4i", 0.1409, 0, 0.6605], ["Ti", "4i", 0.3544, 0, 0.0629], ["Nb", "4i", 0.3831, 0, 0.553], ["N", "4i", 0.1292, 0, 0.9374]], "relaxed_in": "r²SCAN", "starting_structure": "a calculated one from the Alexandria database"}, "values": {"unscreened_plasma_energy_of_free_electrons_eV": 2.68, "least_unscreened_plasma_energy_over_polarisations_eV": 2.41, "polarisation_of_plasmon_and_onset": "in the direction in which the crystal conducts best", "lowest_plasmon_eV": 17.34, "interband_onset_eV": null, "reflectance_percent": {"450 nm": 51, "550 nm": 55, "633 nm": 58, "650 nm": 58}, "permittivity_at_633_nm": {"ε1": -1.9, "ε2": 23}, "interband_ε2": {"0.5 eV": 93, "0.75 eV": 53, "1 eV": 40, "1.25 eV": 34, "1.5 eV": 29, "2 eV": 22, "3 eV": 15, "5 eV": 11}, "plasmonic_quality_−ε1/ε2_at_633_nm": 0.08, "colour_CIELAB": {"L*": 79, "a*": 1, "b*": 3, "C*": 4}, "sunlight_absorbed_by_an_opaque_piece_percent": 40, "daylight_through_a_10_nm_film_percent": 22, "width_of_hyperbolic_range_eV": 0.0, "absorption_of_a_small_sphere_in_water_um2_per_um3": {"400 to 700 nm": 14, "700 to 1350 nm": 4.5}, "mean_interband_ε2_from_800_to_2500_nm": 45}, "ground_state": {"method": "r²SCAN", "program": "dft", "energy_above_hull_meV_per_atom": 73, "magnetic_order": "none"}, "notes_on_the_results": {"notes": ["The free electrons' plasma energy is 2.68 eV (3.1 along b, 2.5 at 50° from c and 2.4 at 29° from a). The plasmon is given for light polarised in the direction in which the crystal conducts best. That polarisation's ε₁ first rises through zero at 1.00 eV, but with an ε₂ of 41 that is too damped to count as a plasmon. The lowest zero that is sharp, or has little loss, is the plasmon at 17.34 eV.", "For light polarised in the direction in which the crystal conducts best, the ε₂ of the transitions between bands is already over 1 at 0.3 eV, the lowest energy that is looked at, so no onset is given. A clear window, in which it stays under 1 just above the plasmon, is looked for only where the plasmon lies under 5 eV.", "At 633 nm, by axis, ε is −5.6 + 19i nearly perpendicular to the bc plane, −4.6 + 26i along b and 4.4 + 24i at 5° from c. Depending on the polarisation, the reflectance runs from 54 to 61%, a contrast of 7 points.", "The absorption of a small sphere of it in water has no strong, clear peak between 0.5 and 5 eV, but rises to 47 μm² per μm³ by 5 eV. The sphere's plasmon needs ε₁ near −3.5 and a small ε₂.", "From 0.82 eV to 3.48 eV, ε₁ is negative for one polarisation and positive for another, and that is the widest of several such stretches. But to count as hyperbolic it has to be larger in size than ε₂ in both, and no such range is 0.05 eV wide. Within that stretch it comes nearest at 1.68 eV, where ε is −8.5 + 24i at 31° from a and 6.2 + 24i at 10° from c."]}, "run_times": {"this_property": ["r²SCAN single point with independent-particle optics (10 atoms, 400 k-points, 200-point k-mesh for the optics, 140 bands, k·p interpolation between the k-points): 3.8 min on 4 vCPUs (Intel Xeon)."]}}